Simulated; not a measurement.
{"property": "core-level binding energies and their shifts (XPS)", "surface": "hydroxylated wurtzite ZnO(0001), with 5.6 bridging OH per nm²", "species": "What this step leaves on the surface.", "step": "First ligand exchange, on hydroxylated wurtzite ZnO(0001), with 5.6 bridging OH per nm²: GaCl₃ monomer binds at O–H and loses Cl as HCl", "equation": "O–H* + GaCl₃ → O–GaCl₂* + HCl", "notation": "A star marks what is bound to the surface. GaCl₃ arrives as a monomer. Such compounds can form dimers or chains, and the energies leave out what it takes to part those.", "molecules": ["GaCl₃, gallium trichloride", "HCl, hydrogen chloride"], "structure_from": "r²SCAN+rVV10 in our DFT code relaxed it, after a search with a learned potential. In that functional the step's energy is -1.43 eV, where a negative one is downhill. That doesn't show that the step occurs, and the product may have lower forms.", "series": ["Core levels after a step on several surfaces: GaCl₃ monomer binds at X–H and loses Cl as HCl, changing the surface", "Core levels after a step on hydroxylated wurtzite ZnO(0001), with 5.6 bridging OH per nm²: MCl₃ binds at O–H and loses Cl as HCl, changing the central atom M", "Core levels after a step on hydroxylated wurtzite ZnO(0001), with 5.6 bridging OH per nm²: GaL₃ binds at O–H and loses L as HL, changing the ligand L"], "slab": "The slab was cut from the bulk crystal, with 4 bilayers, of which the lowest 2 are held. It has one OH for every two top Zn, at places that were sought with the learned potential PET-MAD and ranked in r²SCAN+rVV10. Its back has H on half of the O, which fills its bands. Here its cell has 54 O, 48 Zn, 11 H, Ga and 2 Cl in all, on 1.08 nm², which makes 0.92 of the added species per nm². The slab is undoped, so the field of the crystal's spontaneous polarisation isn't screened by carriers.", "definition": "A binding energy is the energy that takes one electron out of that atom's core shell, with the other electrons relaxed and the nuclei held, as in the main line of an X-ray photoelectron spectrum (XPS). It counts from the clean face's vacuum level, with the substrate's own lines held where they are on the clean face, as spectra are aligned in practice. A measured spectrum counts from the sample's Fermi level, and so lies several eV lower, so it's the distances between the lines here, the substrate's included, that compare with one. A shift is this line less the other, so that a positive one is a higher binding energy. Its initial-state part is the change in the depth of the shell's Kohn–Sham level without a hole, and its final-state part is the rest, which is negative where the hole is better screened. Satellites, multiplets and vibrations are left out.", "method": "Plane-wave PAW DFT in VASP 6.6.1, in r²SCAN, HSE06 and PBEsol, all on that one structure, with a cutoff of 450 eV, real-space projectors, Gaussian smearing of 0.05 eV, the Γ point, and the Coulomb kernel cut off across the vacuum. The PAW files are O, Zn, H, Ga_d and Cl_GW. Each energy is the difference of two self-consistent total energies, with and without the hole (ΔSCF). The hole is spherical and has no spin, and the rest of the core is frozen. The runs have no spin. The electron leaves the slab. Our own classical correction turns the thin slab, with a hole in every cell, into a thick solid with one hole. It treats the hole as a charge in a layered dielectric (after Komsa and Pasquarello, Phys. Rev. Lett. 110, 095505, 2013), whose permittivity is the slab's own answer to a field in r²SCAN. With a hole the bands' fillings are held, with few or no empty bands, so VASP's warnings of too few bands and of their order are expected. The energy is minimised until a step gains under 3 meV, or for at most 16 steps (twice, if those still gain over 30), in PBEsol from the ground state's orbitals, and then in each other functional from the last one's. That aims at the state which grows out of the ground state, though where the hole pulls an empty level down, electrons can drift into it. Charges are Bader's, from critic2, and count the hole's own. They're only a rough guide to a shift, since a hole makes its atom's basin swell, and the border between two atoms of one element moves easily. So a species' gain of Bader electrons overstates what the hole draws from the slab, most of all where its atom is bonded to the surface. A bond here is a distance within about 0.4 Å of the sum of two covalent radii.", "scale": "The calculation gives only differences, so each functional is made to match one measured line of each element, which no shift depends on: Ga 2p3/2 at 1116.4 eV from the Fermi level in gallium (as given by the X-Ray Data Booklet), with HSE06 made to match r²SCAN on GaMe3 gas instead; Cl 2p3/2 at 207.39 eV in HCl gas (as given by Beach, 1985); O 1s at 539.9 eV in H2O gas (as given by Ozaki et al., 2016); Zn 2p3/2 at 1021.8 eV from the Fermi level in zinc (as given by the X-Ray Data Booklet), with HSE06 made to match r²SCAN on ZnMe2 gas instead. ", "known_errors": "Our lab check was on OH, water and small molecules on oxides, half of them on TiO₂. r²SCAN missed 14 measured shifts between two lines of one element in one sample by 0.30 eV on average, or 11% of their mean size (HSE06 by 0.31 eV and PBEsol by 0.29 eV), and by 1.1 at most, and had the right sign in 14 of the 14 of 0.2 eV or more. It missed 4 distances between lines of unlike elements by 0.34 eV on average, or 0.16% (HSE06 by 0.26 eV and PBEsol by 0.53 eV), and by 0.5 at most. That met our own marks. It had no case like this one, with such a species on this sort of substrate, so these values' errors may be larger. The scale of Ga and Zn is set in a metallic crystal, and carries over to other materials less well. On such scales r²SCAN's binding energies of gases were off from measurements by -0.1 to +0.1 eV for Sn, -1.2 to -0.3 eV for Ti, -1.1 to -0.3 eV for Cr, +0.3 to +0.4 eV for Fe and +0.2 to +0.9 eV for Co (at most 0.3%), and no other element was tested. A distance between such a line and another element's has that error too, and shifts between like compounds should be surer. On the molecules by which we chose the PAW files, r²SCAN's shifts differed on average from those of all-electron PySCF, whose whole core relaxes, by 0.04 eV for Ga (2%; 4 molecules; 0.29 eV in the final-state part alone), 0.09 eV for Cl (3%; 7 molecules; 0.03 eV in the final-state part alone), 0.03 eV for O (2%; 8 molecules; 0.05 eV in the final-state part alone) and 0.14 eV for Zn (6%; 3 molecules; 0.29 eV in the final-state part alone). In tests on a few insulators and semiconductors, a line moved by 0.03 eV on average and 0.16 at most with the holes twice as far apart, at the same coverage (21 holes, in PBEsol); by 0.03 eV on average and 0.10 at most with a thicker slab (9 holes, in PBEsol); by 0.01 eV on average and 0.08 at most with a finer k-mesh (15 holes, in PBEsol); by 0.03 eV on average and 0.13 at most with a cutoff of 600 eV and exact projectors (9 holes, in r²SCAN). Between our thin slabs of one compound, the distance of the substrate's own lines from each other varies by up to about 0.4 eV (0.7 in SrTiO₃). No shift of a surface species from a free molecule was checked against measurements, and such a one also has the error of the face's vacuum level. The lines are for this coverage, and include the field of the species in the other cells. In three PBEsol tests outside metals, a quarter of the coverage moved a line by 0.14 to 0.37 eV, or 14 to 27% of the species' change to the vacuum level. A line also depends on its structure: bonds 0.02 Å shorter moved one molecule's Hf 4f by 0.22 eV.", "substrate": {"about": "Its own lines are of a hole on one atom near the clean slab's middle, which is only 5 Å under its outermost atoms, moved by their initial-state shifts to the mean of that element's atoms there.", "doubt": "This polar slab has a field of its own, which tilted the inner levels by about 0.14 eV a bilayer in a PBEsol test of one ending. That lowers the top's lines against the substrate's own by roughly 0.2 eV, which isn't taken out, and can be most of a shift.", "binding_energy_eV": {"Zn 2p3/2": {"r²SCAN": 1024.07, "HSE06": 1024.06, "PBEsol": 1024.09}, "O 1s": {"r²SCAN": 533.28, "HSE06": 533.11, "PBEsol": 533.52}}, "standard_deviation_of_those_atoms'_levels_in_r²SCAN_eV": {"Zn": 0.13, "O": 0.07}, "electronic_permittivity_in_the_slab's_middle_in_r²SCAN": 4.6, "change_of_the_vacuum_level_from_the_clean_face's_in_r²SCAN_eV": 1.64}, "lines": [{"line": "Ga 2p3/2", "atom": "Ga1", "which_is": "Ga in Cl2Ga, bonded to 2 Cl, and to 2 O of the surface", "atoms_like_it_with_itself": 1, "bond_lengths_ang": {"Cl": [2.15, 2.29], "surface O": [1.77, 1.9]}, "height_over_the_clean_face's_outermost_heavy_atom_ang": 1.3, "binding_energy_eV": {"r²SCAN": 1121.13, "HSE06": 1121.24, "PBEsol": 1120.93}, "in_r²SCAN": {"bader_charge_without_and_with_the_hole_e": [1.74, 2.06], "species'_gain_of_bader_electrons_with_the_hole": 0.38, "correction_for_the_hole's_images_already_included_eV": 3.26}}, {"line": "Cl 2p3/2", "atom": "Cl2", "which_is": "Cl in Cl2Ga, bonded to Ga, and to Zn of the surface", "atoms_like_it_with_itself": 1, "bond_lengths_ang": {"Ga": [2.29], "surface Zn": [2.47]}, "height_over_the_clean_face's_outermost_heavy_atom_ang": 1.0, "binding_energy_eV": {"r²SCAN": 202.53, "HSE06": 202.55, "PBEsol": 202.48}, "in_r²SCAN": {"bader_charge_without_and_with_the_hole_e": [-0.65, 0.04], "species'_gain_of_bader_electrons_with_the_hole": 0.25, "correction_for_the_hole's_images_already_included_eV": 3.17}}, {"line": "Cl 2p3/2", "atom": "Cl3", "which_is": "Cl in Cl2Ga, bonded to Ga", "atoms_like_it_with_itself": 1, "bond_lengths_ang": {"Ga": [2.15]}, "height_over_the_clean_face's_outermost_heavy_atom_ang": 3.4, "binding_energy_eV": {"r²SCAN": 202.44, "HSE06": 202.49, "PBEsol": 202.43}, "in_r²SCAN": {"bader_charge_without_and_with_the_hole_e": [-0.62, 0.11], "species'_gain_of_bader_electrons_with_the_hole": 0.26, "correction_for_the_hole's_images_already_included_eV": 3.55}}, {"line": "O 1s", "atom": "O4", "which_is": "surface O bonded to H and Zn, and to Ga of the species", "atoms_like_it_with_itself": 1, "bond_lengths_ang": {"H": [0.96], "Zn": [2.04], "species Ga": [1.9]}, "height_over_the_clean_face's_outermost_heavy_atom_ang": 0.6, "binding_energy_eV": {"r²SCAN": 535.52, "HSE06": 535.51, "PBEsol": 535.49}, "shifts": [{"from": "the substrate's own line", "eV": {"r²SCAN": 2.25, "HSE06": 2.4, "PBEsol": 1.97}, "initial-state_part_in_r²SCAN_eV": 0.99, "final-state_part_in_r²SCAN_eV": 1.26}], "in_r²SCAN": {"bader_charge_without_and_with_the_hole_e": [-1.29, -0.81], "correction_for_the_hole's_images_already_included_eV": 3.16}}, {"line": "Zn 2p3/2", "atom": "Zn5", "which_is": "surface Zn bonded to 3 O, and to Cl of the species", "atoms_like_it_with_itself": 1, "bond_lengths_ang": {"O": [1.94, 1.96, 1.99], "species Cl": [2.47]}, "height_over_the_clean_face's_outermost_heavy_atom_ang": -1.3, "binding_energy_eV": {"r²SCAN": 1024.73, "HSE06": 1024.78, "PBEsol": 1024.63}, "shifts": [{"from": "the substrate's own line", "eV": {"r²SCAN": 0.66, "HSE06": 0.72, "PBEsol": 0.54}, "initial-state_part_in_r²SCAN_eV": 0.59, "final-state_part_in_r²SCAN_eV": 0.07}], "in_r²SCAN": {"bader_charge_without_and_with_the_hole_e": [1.25, 1.82], "correction_for_the_hole's_images_already_included_eV": 2.91}}, {"line": "O 1s", "atom": "O6", "which_is": "surface O bonded to 2 Zn, and to Ga of the species", "atoms_like_it_with_itself": 1, "bond_lengths_ang": {"Zn": [1.97, 2.21], "species Ga": [1.77]}, "height_over_the_clean_face's_outermost_heavy_atom_ang": 0.2, "binding_energy_eV": {"r²SCAN": 532.81, "HSE06": 532.72, "PBEsol": 533.0}, "shifts": [{"from": "the substrate's own line", "eV": {"r²SCAN": -0.46, "HSE06": -0.4, "PBEsol": -0.52}, "initial-state_part_in_r²SCAN_eV": -0.66, "final-state_part_in_r²SCAN_eV": 0.2}], "in_r²SCAN": {"bader_charge_without_and_with_the_hole_e": [-1.26, -0.78], "correction_for_the_hole's_images_already_included_eV": 3.08}}, {"line": "Zn 2p3/2", "atom": "Zn7", "which_is": "surface Zn bonded to 4 O", "atoms_like_it_with_itself": 1, "bond_lengths_ang": {"O": [1.97, 1.97, 1.99, 2.1]}, "height_over_the_clean_face's_outermost_heavy_atom_ang": -1.3, "binding_energy_eV": {"r²SCAN": 1024.76, "HSE06": 1024.84, "PBEsol": 1024.68}, "shifts": [{"from": "the substrate's own line", "eV": {"r²SCAN": 0.69, "HSE06": 0.78, "PBEsol": 0.59}, "initial-state_part_in_r²SCAN_eV": 0.48, "final-state_part_in_r²SCAN_eV": 0.21}], "in_r²SCAN": {"bader_charge_without_and_with_the_hole_e": [1.29, 1.86], "correction_for_the_hole's_images_already_included_eV": 2.87}}], "agreement_of_the_functionals": {"shifts_whose_sign_they_agree_on": 4, "shifts_whose_sign_they_disagree_on": 0, "their_mean_span": "0.23 eV, or 23% of the shifts' mean size"}, "clean_face's_top_atoms'_binding_energies_in_r²SCAN_eV": ["O bonded to H and 3 Zn, 0.0 Å deep: 534.63", "Zn bonded to 5 O, 1.1 Å deep: 1024.53", "Zn bonded to 4 O, 1.4 Å deep: 1024.38", "O bonded to 4 Zn, 1.7 Å deep: 533.29", "O bonded to 4 Zn, 2.1 Å deep: 533.06"], "structure": {"about": "In Å, with z along the outward normal. The atoms with lines are numbered, and the rest of the species and the slab's nearest atoms follow.", "cell_ang": [[11.174, 0.0, 0.0], [-5.587, 9.677, 0.0], [0.0, 0.0, 25.0]], "atoms": ["Ga1 0.00 0.00 0.00", "Cl2 2.06 -0.97 -0.24", "Cl3 -0.50 0.13 2.09", "O4 -1.14 -1.35 -0.69", "Zn5 1.62 -0.50 -2.62", "O6 0.06 1.39 -1.09", "Zn7 1.47 -3.87 -2.58", "H -1.62 -1.79 0.01", "O -0.21 -0.51 -3.27", "O 2.52 1.20 -3.01", "O 2.55 -5.45 -3.08", "O -0.35 -3.58 -3.27", "Zn -1.17 1.14 -2.61", "O 2.50 -2.23 -3.07", "Zn -1.28 -2.00 -2.62", "O 0.49 -5.22 -1.30", "Zn 1.32 2.73 -2.32", "O -0.32 2.71 -3.42", "H 0.43 -5.10 -0.35", "H 0.24 4.16 -0.36", "Zn -1.15 -5.26 -2.62", "O 0.40 4.34 -1.29", "Zn 2.51 1.16 -5.04", "Zn 2.51 -2.15 -5.08", "O 1.62 -0.49 -5.72", "Zn 2.52 -5.39 -5.08", "Zn 1.42 -7.00 -2.42", "O 1.58 -3.76 -5.74", "Zn -0.34 -3.69 -5.23", "O -3.16 -2.10 -3.08", "Zn -0.29 -0.49 -5.22"]}, "run_times": ["the ground state of a slab in VASP, in PBEsol and then r²SCAN and then HSE06, with its answer to a field (116 atoms): 1,560 s on 16 vCPUs (AMD EPYC).", "a core hole of a slab in VASP, in PBEsol and then r²SCAN and then HSE06, 7 runs (116 atoms): 1,445 to 1,989 s each on 16 vCPUs (AMD EPYC, Intel Xeon)."]}